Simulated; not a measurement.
{"formula": "La2Zr2O7", "space_group": "C2/m", "property": "large polarons", "method": {"name": "r²SCAN, by Fröhlich's model and Feynman's solution of it, from the band masses, the Born charges and the vibrations at Γ", "program": "dft", "known_error": "In our tests on six simple semiconductors and halides, the electrons' coupling lay within 20% of the value that follows from measurements in five (listed by Devreese, arXiv:cond-mat/0004497) and was half of it in CuCl (whose measured phonon we took from memory), and holes, edges of d or f bands and compounds of Pb, Bi or Po weren't tested."}, "notes": ["Masses are in electron masses, at the polar phonons' energy from each band edge, and α is the Fröhlich coupling. The model leaves out short-range forces, which can trap a carrier whatever its α.", "Here k is in the reciprocal vectors of the cell that is given.", "The remaining notes are on the crystal's structure and ground state.", "The gap in r²SCAN is typically 20 to 30% too narrow, by our tests."], "values": {"electron_frohlich_coupling": 2.08, "electron_polaron_binding_meV": 146, "electron_polaron_mass_m_e": 0.84, "hole_frohlich_coupling": 4.1, "hole_polaron_binding_meV": 298, "hole_polaron_mass_m_e": null, "mean_longitudinal_polar_phonon_meV": 68}, "structure": {"cell": {"a": 7.189, "b": 10.04, "c": 5.651, "beta": 100.51}, "sites": [["La", "4g", 0, 0.3072, 0], ["Zr", "4i", 0.2531, 0, 0.4023], ["O", "2c", 0, 0, 0.5], ["O", "4i", 0.4412, 0, 0.7195], ["O", "8j", 0.2327, 0.1642, 0.2057]], "relaxed_in": "r²SCAN", "starting_structure": "a calculated one from the Alexandria database"}, "ground_state": {"method": "r²SCAN", "program": "dft", "energy_above_hull_meV_per_atom": 156, "magnetic_order": "none"}, "notes_on_the_results": {"notes": ["ε∞ is 3.60 and ε₀ is 11.9, and 1/ε∞ − 1/ε₀, as a mean over directions, is 0.193. The longitudinal polar modes that screen most lie between 32 and 100 meV. One mean stands for them only roughly.", "Electrons, at Γ: the conductivity mass is 0.56, and α uses ⟨√m⟩² = 0.55. Summed over the polar modes, α is 2.08, and with a mean phonon of 68 meV the length √(ħ/2mω) is 10.0 Å. The polaron is bound by 146 meV, and its mass is 0.84.", "Holes, at a point near k = (0.3, 1, −0.28): the conductivity mass is 2.3, and α uses ⟨√m⟩² = 2.2. Summed over the polar modes, α is 4.10, and with a mean phonon of 68 meV the length √(ħ/2mω) is 5.1 Å. The polaron is bound by 298 meV, and its mass is 7.5. With the band's anisotropy, the coupling adds to the polaron's mass, to first order, as α = 4.99 would in a round band. By direction and band, the masses run from about 1.1 to 11 or more, so one mass stands for them only roughly. So heavy a carrier, with so short a length, may really be a small polaron, which this model doesn't describe. The band is no ellipsoid, and by a rough estimate its warping could change the polaron's mass by over a fifth. So the polaron's mass counts as no value. Another valley at a point near k = (0.28, 0.02, −0.15), 0.06 eV further from the gap, is left out.", "Each band within 0.12 eV of an edge is calculated out to 0.4 Å⁻¹ from it, and interpolated smoothly between the calculated directions. The conductivity mass is from the carriers' mean squared speed in those bands, by Boltzmann's weights. Their kT is set to two fifths of the phonons' energy, so that a parabolic band's current would be carried at that energy.", "For the coupling and the range of masses, a band is taken as a parabola in each direction, which understates α and the polaron's mass where it flattens further out. Where it doesn't reach the phonons' energy, the parabola is fitted where it comes nearest to that, and is rough. In the coupling, a split-off band counts by its Boltzmann factor at 300 K, or is left out if it's over 0.04 eV away and flat in some direction. A polaron's mass is the conductivity mass times the factor that Feynman's whole solution gives for the ellipsoid that best fits its band.", "The remaining notes are on the crystal's structure and ground state.", "The crystal lies 156 meV per atom above another structure of this formula, a measured one (COD 2002248) in space group Fd-3m."]}, "run_times": {"this_property": ["r²SCAN DFPT Γ-point phonons, permittivity and Born charges with their ground state (11 atoms, 48 k-points, further k-points of its own for the field's response): 24 s on 16 vCPUs (AMD EPYC).", "r²SCAN single point with band energies, 2 runs (11 atoms, 48 k-points): 8 s (bands at 105 k-points) and 10 s (bands at 197 k-points) on 16 vCPUs (AMD EPYC).", "r²SCAN single point with band energies, 5 runs (11 atoms, 48 k-points): from 8 s (bands at 1 k-point) to 34 s (bands at 197 k-points) on 4 vCPUs, summing to 72 s.", "Together these used 16 vCPU-minutes."]}}